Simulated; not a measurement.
{"formula": "Rb3CaMg2Br9", "space_group": "P-3m1", "property": "relaxed structure and formation energy", "method": {"name": "r²SCAN+rVV10", "program": "dft"}, "notes": ["A learned potential took the relaxation's first steps, and DFT finished it. No distortion of lower symmetry was looked for, except any that an order of spins or orbitals brings, so the crystal may be unstable against one.", "The hull is built from a list of measured and predicted phases of these elements, in the same method. Most of those were relaxed by a learned potential and then loosely by DFT, which in a few left the potential's cell as it was.", "A label such as Rb1 counts that element's sites, in the structure's order.", "The formation energy is relative to bcc Rb, fcc Ca, hcp Mg and solid Br₂.", "Our list of phases has no other structure of this formula, so none was compared.", "The gap of a halide in r²SCAN+rVV10 is typically 25 to 35% too narrow, by our tests."], "values": {"formation_energy_eV_per_atom": -1.946, "energy_above_hull_meV_per_atom": 26, "cohesive_energy_eV_per_atom": 3.39, "band_gap_eV": 4.41, "gap_is_direct": false, "least_direct_gap_eV": 4.57, "density_g_per_cm3": 3.74, "volume_Å3_per_atom": 31.48, "magnetic_order": "none", "dimensions_of_bonding": 3, "is_polar": false, "nearest_neighbours_Å": {"Mg–Br": 2.63, "Ca–Br": 2.81, "Rb–Br": 3.79}, "neighbours": {"Rb1": "12 Br (6 at 3.80 and 6 at 3.81 Å) [RbBr₁₂ cuboctahedron]", "Rb2": "12 Br (3 at 3.79, 6 at 3.82 and 3 at 3.89 Å) [RbBr₁₂ cuboctahedron]", "Ca": "6 Br at 2.81 Å [CaBr₆ octahedron]", "Mg": "6 Br (3 at 2.63 and 3 at 2.66 Å) [MgBr₆ octahedron]", "Br1": "2 Mg at 2.66 Å (180° apart) and 4 Rb (2 at 3.79 and 2 at 3.81 Å)", "Br2": "1 Mg at 2.63 Å, 1 Ca at 2.81 Å and 4 Rb (1 at 3.80, 2 at 3.82 and 1 at 3.89 Å)"}, "lowest_mixture_of_other_formulas": [{"formula": "RbMgBr3", "space_group": "P6_3/mmc", "share_of_atoms": 0.667, "formation_energy_eV_per_atom": -1.848, "structure_is_by_analogy": true}, {"formula": "RbCaBr3", "space_group": "Cmcm", "share_of_atoms": 0.333, "formation_energy_eV_per_atom": -2.219, "structure_is_by_analogy": true}], "energy_above_that_mixture_meV_per_atom": 26}, "structure": {"cell": {"a": 7.629, "c": 9.369}, "sites": [["Rb", "1a", 0, 0, 0], ["Rb", "2d", "1/3", "2/3", 0.3289], ["Ca", "1b", 0, 0, 0.5], ["Mg", "2d", "1/3", "2/3", 0.8401], ["Br", "3e", 0.5, 0, 0], ["Br", "6i", 0.172, 0.828, 0.6756]], "relaxed_in": "r²SCAN+rVV10", "before_relaxation": {"source": "a calculated one from the Alexandria database", "space_group": "P-3m1", "cell": {"a": 7.774, "c": 9.546}, "sites": [["Rb", "1a", 0, 0, 0], ["Rb", "2d", "1/3", "2/3", 0.3272], ["Ca", "1b", 0, 0, 0.5], ["Mg", "2d", "1/3", "2/3", 0.8396], ["Br", "3e", 0.5, 0, 0], ["Br", "6i", 0.1721, 0.8279, 0.6756]]}}, "notes_on_the_results": {"notes": ["Through its 6 Br, Ca shares corners with 6 Mg. Through its 6 Br, Mg shares corners with 3 Ca and 3 Mg (Mg–Br–Mg 180°). That count leaves out Rb.", "No moments survive from a start with parallel spins.", "The band gap is indirect, from A to Γ. The least direct gap lies at Γ."], "on_the_method": {"known_error": "On compounds with a large volume per atom in our tests, it missed measured formation enthalpies by 0.06 eV per atom and volumes by 1.7% on average. Its competing phases and elements may have used any of our builds. Put on one zero, their energies agreed within 0.13 meV per atom in nine of ten, but about one magnetic run in fifty ended in another state."}}, "run_times": {"relaxation_and_ground_state": ["The learned potential PET-MAD, first guess at the structure, which DFT may not use (15 atoms): 15 s on 4 vCPUs (AMD EPYC).", "r²SCAN+rVV10 single point, 2 runs (15 atoms): 18 s (18 k-points, spin-polarised) and 24 s (100 k-points) on 4 vCPUs (Intel Xeon).", "r²SCAN+rVV10 relaxation (15 atoms, 18 k-points, 5 steps): 25 s on 4 vCPUs (Intel Xeon).", "r²SCAN+rVV10 single point with band energies (15 atoms, 18 k-points, bands at 24 k-points): 6 s on 16 vCPUs (Intel Xeon).", "r²SCAN+rVV10 single point with band energies (15 atoms, 18 k-points, bands at 6 k-points): 11 s on 4 vCPUs (Intel Xeon).", "Together these used 7.8 vCPU-minutes."]}}